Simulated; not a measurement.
{"formula": "CrSn2", "space_group": "Fddd", "property": "surface energy and work function", "of": {"face": "(0 1 1)", "termination": "Sn, with Cr at 0.39 Å beneath it as cut"}, "method": {"name": "r²SCAN on a slab", "program": "dft", "known_error": "In our r²SCAN tests on four faces of Fe and Ni, work functions were 0.25 to 1.0 eV too low, and Fe's mean surface energy matched measurement; other magnets' are untested."}, "notes": ["The slab was started in the crystal's magnetic order, and no other was tried at the face.", "The surface stress is rough: in our test on one face of a metal, it went from 0.8 to 1.9 N/m with the mesh and the thickness.", "The moments are sizes, for each element's outermost atoms, however deep those lie. Each is within a sphere whose radius is about 0.4 of its atom's shortest bond, so a change in that bond at the face changes the value by that alone.", "The cut breaks 30.5 Sn–Sn (3.26 to 3.64 Å), 13.5 Cr–Sn (2.84 to 2.91 Å) and 3.4 Cr–Cr (2.98 Å) bonds per nm², for the two new faces together.", "The slab is bare and stoichiometric. A learned potential (PET-OMat) chose its cut and starting positions, from which r²SCAN relaxed it. A reconstruction may have been missed, and no other thickness was tried.", "The values leave out spin–orbit coupling.", "The remaining notes are on the crystal's structure and ground state.", "A real form can lie above another if it is made at high pressure or temperature. DFT can also misrank two forms, as r²SCAN puts rutile above anatase, and hcp Co above bcc.", "r²SCAN puts the magnetic metals Cr, Fe and Co too low in energy beside many of their compounds, so one that has been made can seem unstable, most of all where that element is among its competing phases. r²SCAN puts grey tin, the reference for Sn, about 0.1 eV per atom too far below white tin, the metal (against the real difference in Mehl et al., arXiv:2010.07168). So a metal's formation energy can be about 0.1 eV too high for each Sn atom, as our fit to measured intermetallics also finds, with a wide scatter. That changes its energy above the hull only where elemental Sn is a competing phase.", "r²SCAN can give a metal moments that are too large, or that the real one lacks, and can choose the wrong order.", "r²SCAN's large moments on Cr made several metals' volumes over 5% too large in our tests."], "caution": "The crystal's structure or ground state is in some doubt; see the notes after the results.", "values": {"surface_energy_J_per_m2": 0.61, "work_function_eV": 4.23, "tensile_surface_stress_averaged_over_directions_N_per_m": 0.9, "outer_atoms_move_out_from_slab_middle_A": {"Sn": -0.09}, "moment_within_spheres_of_topmost_atoms_μB": {"Cr": 3.44}, "their_moment_within_spheres_in_the_crystal_μB": {"Cr": 3.29}}, "structure": {"origin_choice": 2, "cell": {"a": 5.62, "b": 9.803, "c": 18.782}, "sites": [["Cr", "16g", 0.125, 0.125, 0.2527], ["Sn", "16f", 0.125, 0.2907, 0.125], ["Sn", "16g", 0.125, 0.125, 0.5418]], "relaxed_in": "r²SCAN", "starting_structure": "a measured one from the Crystallography Open Database", "slab": {"atoms": 48, "thickness_A": 17.5, "surface_cell": {"a": 5.62, "b": 10.51, "gamma": 90.0}}}, "ground_state": {"method": "r²SCAN", "program": "dft", "energy_above_hull_meV_per_atom": 119, "magnetic_order": "antiferromagnetic"}, "notes_on_the_results": {"notes": ["The remaining notes are on the crystal's structure and ground state.", "Its volume ends 10% larger than in the measured structure from which it began, which is beyond the usual error.", "Another structure of this formula, one built by analogy in space group I4/mcm, lies 41 meV per atom below the crystal.", "In its magnetic order, a distortion strains the crystal by up to 0.9% and shifts atoms by up to 0.09 Å, which is averaged out in the structure that is given."]}, "run_times": {"this_property": ["The learned potential PET-OMat, first guess at the structure, which DFT may not use (24 atoms): 10 s on 4 vCPUs (Intel Xeon).", "The learned potential PET-OMat, screening and relaxations of candidate slabs, 4 runs: from 12 s (at most 100 atoms) to 4.4 min (at most 96 atoms, 11 faces) on 16 vCPUs (AMD EPYC), summing to 6.9 min.", "r²SCAN relaxation in a fixed cell, 4 runs (spin-polarised, cell with vacuum): from 34 min (48 atoms, 28 k-points, 5 steps) to 4.5 h (72 atoms, 14 k-points, 5 steps) on 16 vCPUs (AMD EPYC), summing to 6.9 h.", "r²SCAN single point, 4 runs (spin-polarised, cell with vacuum): from 13 min to 23 min (both of those: 72 atoms, 30 k-points) on 32 vCPUs, summing to 65 min.", "r²SCAN single point, 3 runs (24 atoms, spin-polarised): from 6.9 min (420 k-points) to 15 min (480 k-points) on 16 vCPUs (AMD EPYC), summing to 31 min.", "Together these used 154 vCPU-hours.", "These runs were for 4 cuts of its faces together."]}}